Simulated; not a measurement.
{"formula": "Ta2NiP", "space_group": "Amm2", "property": "plasma frequency and Fermi velocity", "method": {"name": "r²SCAN", "program": "The DFT code and BoltzTraP2 26.3.1", "known_error": "In our tests on 28 metals, its plasma frequencies missed the measured ones by 13% in the median and were mostly too high, most of all in the magnets Fe and FeSn, at 1.7 and 2.6 times the measured."}, "notes": ["BoltzTraP2 interpolated the bands from 572 irreducible k-points. The sums over the Fermi surface are at 300 K, without spin–orbit coupling. The plasma frequency is Drude's, unscreened. All electrons are taken to have one mean free path λ, which isn't calculated. Correlations that make electrons heavier are left out."], "caution": "The crystal's structure or ground state is in some doubt; see the notes after the results.", "structure": {"cell": {"a": 3.501, "b": 3.451, "c": 9.434}, "sites": [["Ta", "2a", 0, 0, 0], ["Ta", "2b", 0.5, 0, 0.3115], ["Ni", "2a", 0, 0, 0.7247], ["P", "2b", 0.5, 0, 0.588]], "relaxed_in": "r²SCAN", "starting_structure": "a calculated one from the Alexandria database"}, "values": {"plasma_frequency_eV": 3.66, "rms_fermi_velocity_1e5_m_per_s": 4.29, "resistivity_times_mean_free_path_1e-16_ohm_m2": 16.6, "lowest_plasma_frequency_eV": 3.17, "highest_plasma_frequency_eV": 4.2, "resistivity_times_mean_free_path_along_best_axis_1e-16_ohm_m2": 12.9, "resistivity_times_mean_free_path_along_worst_axis_1e-16_ohm_m2": 21.3}, "ground_state": {"method": "r²SCAN", "program": "dft", "energy_above_hull_meV_per_atom": 30, "magnetic_order": "none"}, "notes_on_the_results": {"notes": ["The plasma frequency is 4.20 eV along a, 3.54 along c and 3.17 along b, with a root mean square of 3.66. On their own k-mesh, these sums have 0.40 states per eV and atom at the Fermi level.", "The resistivity times λ is 12.9 × 10⁻¹⁶ Ω m² along a, 17.8 along c and 21.3 along b, with a harmonic mean of 16.6.", "The remaining notes are on the crystal's structure and ground state.", "The crystal lies 30 meV per atom above another structure of this formula, one from Alexandria in space group P2_1/m."]}, "run_times": {"this_property": ["r²SCAN single point with band energies, 3 runs (4 atoms, 864 k-points): from 12 s (bands at 240 k-points) to 24 s (bands at 320 k-points) on 4 vCPUs, summing to 60 s.", "BoltzTraP2, band interpolation and Boltzmann transport, 2 runs (4 atoms, 4 bands): 4 s (240 irreducible k-points) and 6 s (572 irreducible k-points) on 4 vCPUs (AMD EPYC).", "Together these used 4.7 vCPU-minutes."]}}